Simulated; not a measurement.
{"formula": "GaAs", "space_group": "F-43m", "property": "the gap and the moments in HISS, a hybrid with two range separations", "method": {"name": "a middle-range hybrid, starting from the crystal as relaxed in r²SCAN", "program": "dft", "run_in": "HISS", "in_general": "HISS has exact exchange only at middle range (Lucero et al., 2012). Spin–orbit coupling and zero-point motion are left out. Allowing for those, in our tests it usually beat HSE06 in main-group semiconductors above 1.5 eV (tetrahedral ones mostly within 0.3), copper and silver halides, and wide-gap ionic crystals, though there it stays too narrow. Narrower gaps were too wide, and transition-metal oxides' by up to 3 eV. The DFT code gives the levels and the moments, and our own scripts find the band edges among them.", "caveats": ["The authors of HISS fitted its three parameters partly to the band gaps of a small set of solids, and this crystal may have been among them."]}, "notes": ["The DFT code calculated the crystal as relaxed in r²SCAN, with no atom moved, in HISS, which has exact exchange only at middle range, on PBE: at most 36%, where two electrons are 0.8 Å apart, and none where they meet or are far apart."], "values": {"band_gap_by_HISS_in_eV": 1.73, "excess_of_the_least_direct_gap_over_the_band_gap_by_HISS_in_eV": 0}, "structure": {"cell": {"a": 5.666}, "sites": [["Ga", "4a", 0, 0, 0], ["As", "4c", 0.25, 0.25, 0.25]], "relaxed_in": "r²SCAN", "starting_structure": "a measured one from the Crystallography Open Database"}, "notes_on_the_results": {"notes": ["Band gap (HISS): 1.73 eV, direct, at Γ. r²SCAN's own gap is 0.96 eV, and direct."]}, "run_times": {"this_calculation": ["HISS single point with band energies (2 atoms, 7×7×7 k-mesh, bands at 1 k-point): 9 s on 16 vCPUs (Intel Xeon)."]}}